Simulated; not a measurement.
{"capacitor": "A film of wurtzite Al₀.₆₇Sc₀.₃₃N (0001), 8 cation planes thick, at the polar bulk's lattice, between W(110) electrodes, with 2/3 N added for each outermost cation at the top face", "model": "It's a periodic stack at 0 K, which starts as one domain with abrupt, coherent interfaces, though the search may move their outermost anions. One slab of the electrode joins the film's top to the next image's bottom, which shorts the capacitor. The cell's area is 82.9 Å², each plane has 9 of the film's cations, and the electrodes are strained onto it. The alloy is one ordered arrangement, with the same composition in every layer, and its rarer cations in zigzag chains of neighbours across the film, so its gap can differ from a random alloy's. Unless a change is named, the film starts stoichiometric, in whole bilayers. Polarisation is counted from the flat, layered form's, so it points to the metal-polar face.", "method": "Plane-wave PAW DFT in VASP 6.6.1 at 520 eV, with 3 irreducible k-points, Gaussian smearing of 0.15 eV and no spin. For each face the learned potential PET-MAD proposed structures, from a basin-hopping search of the registry and the outermost atoms' places, at one orientation of the electrode. Where it found several low ones, they were ranked by three DFT steps each, in a film of 6 cation planes whose middle was held as in the bulk. The whole stack's atoms and its third cell vector were then relaxed in r²SCAN+rVV10, with PET-MAD proposing the steps. Every other method is a single point on that structure. A barrier is the distance from the Fermi level to the film's band edge, extrapolated to its outermost cations along the straight line of the electrostatic potential at its middle's atoms, whose slope is the field. In a polar (001) fluorite that line is fitted with a tail from each face, which falls to 31% a plane, so its field is the one that the middle would have without the faces' distortions. r²SCAN+rVV10's edges are those of a crystal that repeats the film's middle, on a Γ-centred mesh and without spin–orbit coupling. Each other method's edges are those, moved by its difference from r²SCAN+rVV10 in the bulk. r²SCAN+rVV10, PBEsol, LDA and RPBE, whose gaps are too small, are each self-consistent in the whole stack, as is TASK, whose gap is wider. The values with HSE06's edges keep r²SCAN+rVV10's potential and Fermi level in the stack. The polarisation is the Berry phase of the crystal that repeats the middle, and the displacement field adds the electrons' response to the film's field, by PBEsol's optical permittivity. A layer's offset is null where it lacks a fifth or more of the bulk's anions. A contact is a pair within 1.2 times the sum of its covalent radii, and isn't a bond where anions lie between two metals.", "known_errors": "These ideal interfaces miss our marks against measured ones, which are rough, oxidised and full of defects. Our 52 barriers with HSE06's edges are a mean of 0.6 eV (28%) off, counting three that we couldn't calculate as wholly wrong, and their changes between electrodes 0.47 eV (94%), with 71% of signs right. In GaN the Fermi level always came out too near the valence band, by up to 1.2 eV. In our own tests, HSE06 in the whole stack differed from its edges alone by a mean of 0.15 eV, and by up to 0.7 (25%). An electrode twice as thick moved two stacks' barriers by up to 0.07 eV (3%), and Quantum ESPRESSO matched VASP's PBEsol barriers to a mean of 0.01 eV (under 1%). The barriers' changes on switching also miss our mark. Eight are a mean of 0.7 eV (130%) from measured ones, which is worse than guessing no change. SrRuO₃'s screening length on BaTiO₃ is 2.1 and 3.4 times two measured ones. An electrode twice as thick moved two stacks' changes by 0.05 eV (14 and 10%). The four built-in voltages that we checked against measurements were a mean of 1.3 V (about 190%) off, and two had the wrong sign. These energies have no measured values to be checked against. Faces of nearly the same energy can have very different barriers, and the search can miss a lower one. Between HfO₂, Hf₀.₅Zr₀.₅O₂ and ZrO₂ on one electrode, beyond the usual shift between those films, 30% of the barriers differed by over 0.25 eV (14% of their mean), and the worst by 2.5 eV, which can reverse the change on switching. So such a difference may come from the face that was found, and not from the film or electrode.", "the_film's_bulk": {"lattice": "stress-free", "atoms_in_its_cell": 12, "that_cell's_r²SCAN+rVV10_edges_A": [5.636, 5.657, 4.96], "angles_deg": [90.0, 90.0, 119.9], "gaps_eV": {"r²SCAN+rVV10": 3.28, "PBEsol": 2.8, "LDA": 2.75, "RPBE": 2.94, "TASK": 3.93, "HSE06": 4.2}, "the_polar_phase's_r²SCAN+rVV10_polarisation_across_the_film_uC_per_cm2": 106.3, "its_PBEsol_optical_permittivity": 5.7}, "the_electrodes": {"crystal": "bcc W", "face": "W(110)", "r²SCAN+rVV10_bulk_a_b_c_A": [3.153, 3.153, 3.153], "principal_strains_to_fit_the_film_percent": [3.2, -4.7], "atomic_planes": 5, "atoms_in_its_first_plane": {"W": 12}}, "on_switching": {"about": "Each polarity has its own lowest interfaces, so these include any change in their bonding or registry, which a real electrode may not follow. The effective screening length is ε₀ times the barrier's change over the displacement field's, and is negative where that bonding outweighs the imperfect screening.", "the_bottom_electrode": {"electron_barrier_with_the_polarisation_pointing_away_less_towards_it_eV": {"the_methods_agree_in_sign": "yes"}}, "the_top_electrode": {"electron_barrier_with_the_polarisation_pointing_away_less_towards_it_eV": {"the_methods_agree_in_sign": "yes", "PBEsol_on_a_finer_k-mesh": -0.13}}, "built-in_voltage_as_the_top's_electron_barrier_less_the_bottom's_interpolated_to_no_displacement_field_V": {"r²SCAN+rVV10": 0.77, "PBEsol": 0.7, "LDA": 0.7, "RPBE": 0.71, "TASK": 0.86, "the_methods_agree_in_sign": "yes"}, "mean_of_the_two_electron_barriers_upwards_less_downwards_eV": {"r²SCAN+rVV10": -0.19, "PBEsol": -0.17, "LDA": -0.16, "RPBE": -0.18, "TASK": -0.24, "the_methods_agree_in_sign": "yes"}, "energy_polarised_upwards_less_downwards_J_per_m2": {"r²SCAN+rVV10": -1.6, "PBEsol": -1.65, "LDA": -1.64, "RPBE": -1.44, "the_methods_agree_in_sign": "yes", "PBEsol_on_a_finer_k-mesh": -1.64}, "r²SCAN+rVV10_voltage_on_the_top_electrode_that_would_make_both_equally_stable_to_first_order_V": 0.74}, "what_the_change_does": {"about": "These are against the same capacitor with no change. The changed face was searched afresh, so they include any change in its reconstruction or registry, which can outweigh a small change's own effect. The N comes from N₂ at 0 K, with no zero-point energy or correction of the molecule's binding.", "without_the_change": "It stays polar, with 103% of the bulk's polarisation across its middle.", "polarised_upwards": {"outcome": "It stays polar, with 105% of the bulk's polarisation across its middle.", "shift_of_the_top's_electron_barrier_eV": {"the_methods_agree_in_sign": "yes"}, "energy_of_the_change_eV_for_each_atom_added": {"r²SCAN+rVV10": -2.2, "PBEsol": -2.06, "LDA": -2.42, "RPBE": -1.48, "the_methods_agree_in_sign": "yes", "PBEsol_on_a_finer_k-mesh": -2.08}}, "polarised_downwards": {"outcome": "It stays polar, with 98% of the bulk's polarisation across its middle.", "shift_of_the_top's_electron_barrier_eV": {"r²SCAN+rVV10": 0.92, "PBEsol": 0.83, "LDA": 0.82, "RPBE": 0.86, "TASK": 1.05, "the_methods_agree_in_sign": "yes"}, "energy_of_the_change_eV_for_each_atom_added": {"r²SCAN+rVV10": -0.82, "PBEsol": -0.64, "LDA": -1.01, "RPBE": -0.24, "the_methods_agree_in_sign": "yes", "PBEsol_on_a_finer_k-mesh": -0.66}}}, "polarised_upwards": {"outcome": "It stays polar, with 105% of the bulk's polarisation across its middle.", "between_the_outermost_cation_planes_A": 17.52, "barriers_at_the_bottom_and_top_eV": {"HSE06's edges on r²SCAN+rVV10's line-up": {"for_electrons": [1.27, 2.36], "for_holes": [3.0, 1.9]}, "r²SCAN+rVV10": {"for_electrons": [0.93, 2.03], "for_holes": [2.43, 1.33]}, "PBEsol": {"for_electrons": [0.7, 1.71], "for_holes": [2.16, 1.16]}, "LDA": {"for_electrons": [0.67, 1.65], "for_holes": [2.15, 1.17]}, "RPBE": {"for_electrons": [0.79, 1.81], "for_holes": [2.22, 1.2]}, "TASK": {"for_electrons": [1.26, 2.45], "for_holes": [2.74, 1.55]}, "PBEsol_on_a_finer_k-mesh": {"for_electrons": [0.71, 1.71], "for_holes": [2.16, 1.16]}}, "r²SCAN+rVV10_in_the_middle": {"upward_polarisation_of_its_structure_at_no_field_uC_per_cm2": 111.4, "upward_displacement_field_uC_per_cm2": 114.6, "strain_across_the_film_percent": 0.6}, "r²SCAN+rVV10_cation_planes_from_the_bottom": {"height_A": [0.0, 2.5, 4.99, 7.49, 9.99, 12.47, 14.97, 17.52], "cations'_offset_above_their_layer's_anions_A": [0.56, 0.53, 0.53, 0.54, 0.53, 0.53, 0.54, 0.58], "that_offset_in_the_bulk_A": [0.5, 0.5, 0.5, 0.5, 0.5, 0.5, 0.5, 0.5], "states_at_the_Fermi_level_per_eV_and_cation": [0.049, 0.0045, 0.00057, 7.4e-05, 7.1e-05, 0.00035, 0.0036, 0.029], "cations'_mean_Bader_charge_e": [2.18, 2.22, 2.22, 2.22, 2.22, 2.22, 2.23, 2.21]}, "r²SCAN+rVV10_interfaces": {"bottom": {"outermost_cations_to_the_electrode's_first_plane_A": 2.58, "that_plane's_buckling_A": 0.27, "outermost_non-metals'_heights_beyond_those_cations_A": {"N": [0.15, 0.28, 0.42, 0.48, 0.65, 0.68, 0.71, 0.73, 0.92]}, "contacts_from_the_film_to_the_electrode": [{"pair": "N–W", "per_nm2": 18.1, "shortest_and_mean_A": [2.05, 2.3]}, {"pair": "Al–W", "per_nm2": 18.1, "shortest_and_mean_A": [2.69, 3.05]}, {"pair": "Sc–W", "per_nm2": 15.7, "shortest_and_mean_A": [2.71, 3.31]}], "Bader_charge_of_the_electrode's_nearer_half_e_per_nm2": 3.41, "outermost_non-metals'_mean_Bader_charges_e": {"N": -2.0}, "search": "PET-MAD relaxed 192 structures, and DFT tried 4. In J/m² over the chosen one they had 0.00, 0.02, 0.15, 0.16 in r²SCAN+rVV10, roughly, and 0.00, 0.16, 0.21, 0.25 on PET-MAD."}, "top": {"outermost_cations_to_the_electrode's_first_plane_A": 3.02, "that_plane's_buckling_A": 0.14, "outermost_non-metals'_heights_beyond_those_cations_A": {"N": [-0.68, -0.68, -0.68, -0.64, -0.63, -0.63, -0.44, -0.43, -0.39, 1.71, 1.74, 1.75, 1.76, 1.77, 1.77]}, "contacts_from_the_film_to_the_electrode": [{"pair": "N–W", "per_nm2": 21.7, "shortest_and_mean_A": [2.03, 2.08]}, {"pair": "Sc–W", "per_nm2": 12.1, "shortest_and_mean_A": [3.16, 3.42]}, {"pair": "Al–W", "per_nm2": 6.0, "shortest_and_mean_A": [3.16, 3.23]}], "Bader_charge_of_the_electrode's_nearer_half_e_per_nm2": 5.77, "outermost_non-metals'_mean_Bader_charges_e": {"N": -1.94}, "search": "PET-MAD relaxed 192 structures, and DFT tried 4. In J/m² over the chosen one they had 0.07, 0.16, 0.00, 0.34 in r²SCAN+rVV10, roughly, and -0.01, -0.01, 0.00, 0.00 on PET-MAD."}}, "r²SCAN+rVV10_structure": {"formula": "Sc24N78Al48W60", "cell_A": [[5.636, 0.0, 0.0], [-2.818, 14.715, 0.0], [0.076, 3.224, 32.061]], "only_these_atoms_are_printed": "those from 0.7 Å inside the outermost cations' planes to 3.7 Å outside", "atoms_x_y_z_A": "W 5.05 0.53 -2.73; W 0.69 10.19 -2.69; W 2.34 7.75 -2.67; W -1.33 12.59 -2.65; W 1.42 5.39 -2.60; W 0.51 2.84 -2.58; W 3.36 10.24 -2.53; W 4.35 5.25 -2.53; W 1.48 12.77 -2.52; W 2.24 0.27 -2.48; W 3.19 2.82 -2.48; W -0.57 7.82 -2.46; N 4.67 1.89 -0.92; N 1.80 3.14 -0.73; N 1.81 6.68 -0.71; N -1.24 11.64 -0.68; N 2.01 9.76 -0.65; N 1.65 12.82 -0.48; N -0.95 8.02 -0.42; N 2.07 0.06 -0.28; Sc 2.77 14.61 -0.15; N -0.81 4.93 -0.15; Sc -0.11 9.86 -0.05; Sc 2.78 4.92 -0.01; Al 2.87 1.70 0.00; Al -0.11 13.03 0.02; Al 0.03 3.28 0.03; Al 2.86 8.12 0.03; Al 2.69 11.42 0.05; Al 0.06 6.56 0.09; N -0.04 3.20 16.84; N 0.08 6.58 16.84; N 0.10 12.97 16.84; N 2.78 1.69 16.88; N 2.92 8.03 16.89; N 2.93 11.55 16.89; N 2.64 4.84 17.08; N 5.46 0.05 17.09; N -0.14 9.78 17.13; Al 1.86 6.55 17.44; Al 1.88 13.03 17.44; Al 1.74 3.17 17.45; Al 4.56 1.76 17.48; Al -0.92 11.53 17.49; Al -0.93 8.02 17.50; Sc 1.95 9.78 17.54; Sc -0.94 14.66 17.63; Sc 4.67 4.90 17.70; N 4.11 2.67 19.23; N 1.28 2.71 19.26; N -1.01 7.13 19.27; N -0.90 12.42 19.28; N 1.94 12.58 19.29; N 1.80 7.00 19.29; W 2.63 3.64 20.48; W -0.20 3.65 20.49; W -2.24 13.44 20.50; W 0.43 6.10 20.51; W 0.57 13.46 20.51; W 3.26 6.11 20.52; W 2.35 10.97 20.55; W 1.54 8.59 20.57; W 4.29 1.15 20.57; W 1.42 1.15 20.59; W -0.43 10.96 20.60; W -1.33 8.60 20.63"}}, "polarised_downwards": {"outcome": "It stays polar, with 98% of the bulk's polarisation across its middle.", "between_the_outermost_cation_planes_A": 17.35, "barriers_at_the_bottom_and_top_eV": {"HSE06's edges on r²SCAN+rVV10's line-up": {"for_electrons": [1.77, 2.24], "for_holes": [2.39, 1.92]}, "r²SCAN+rVV10": {"for_electrons": [1.44, 1.91], "for_holes": [1.81, 1.34]}, "PBEsol": {"for_electrons": [1.16, 1.59], "for_holes": [1.61, 1.17]}, "LDA": {"for_electrons": [1.1, 1.55], "for_holes": [1.61, 1.16]}, "RPBE": {"for_electrons": [1.27, 1.71], "for_holes": [1.64, 1.2]}, "TASK": {"for_electrons": [1.82, 2.37], "for_holes": [2.07, 1.52]}, "PBEsol_on_a_finer_k-mesh": {"for_electrons": [1.14, 1.58], "for_holes": [1.62, 1.18]}}, "upward_field_in_the_film_MV_per_cm": {"r²SCAN+rVV10": 2.7, "PBEsol": 2.5, "LDA": 2.6, "RPBE": 2.5, "TASK": 3.2}, "r²SCAN+rVV10_in_the_middle": {"upward_polarisation_of_its_structure_at_no_field_uC_per_cm2": -104.2, "upward_displacement_field_uC_per_cm2": -102.9, "strain_across_the_film_percent": -0.3}, "r²SCAN+rVV10_cation_planes_from_the_bottom": {"height_A": [0.0, 2.5, 4.97, 7.45, 9.92, 12.39, 14.89, 17.35], "cations'_offset_above_their_layer's_anions_A": [-0.52, -0.49, -0.49, -0.49, -0.49, -0.49, -0.49, -0.43], "that_offset_in_the_bulk_A": [-0.5, -0.5, -0.5, -0.5, -0.5, -0.5, -0.5, -0.5], "states_at_the_Fermi_level_per_eV_and_cation": [0.043, 0.0097, 0.0013, 0.00029, 7.4e-05, 0.00016, 0.0015, 0.014], "cations'_mean_Bader_charge_e": [2.1, 2.23, 2.23, 2.23, 2.23, 2.23, 2.23, 2.23]}, "r²SCAN+rVV10_interfaces": {"bottom": {"outermost_cations_to_the_electrode's_first_plane_A": 2.61, "that_plane's_buckling_A": 0.36, "outermost_non-metals'_heights_beyond_those_cations_A": {"N": [-0.63, -0.58, -0.57, -0.55, -0.53, -0.53, -0.52, -0.5, -0.27]}, "contacts_from_the_film_to_the_electrode": [{"pair": "N–W", "per_nm2": 1.2, "shortest_and_mean_A": [2.67, 2.67]}, {"pair": "Al–W", "per_nm2": 19.3, "shortest_and_mean_A": [2.74, 3.03]}, {"pair": "Sc–W", "per_nm2": 18.1, "shortest_and_mean_A": [2.8, 3.53]}], "Bader_charge_of_the_electrode's_nearer_half_e_per_nm2": -3.58, "outermost_non-metals'_mean_Bader_charges_e": {"N": -2.21}, "search": "PET-MAD relaxed 192 structures, and DFT tried 4. In J/m² over the chosen one they had 0.01, 0.00, 0.28, 0.30 in r²SCAN+rVV10, roughly, and -0.11, 0.00, 0.14, 0.14 on PET-MAD."}, "top": {"outermost_cations_to_the_electrode's_first_plane_A": 3.11, "that_plane's_buckling_A": 1.66, "outermost_non-metals'_heights_beyond_those_cations_A": {"N": [-0.08, 0.02, 0.16, 0.23, 0.54, 0.62, 0.65, 0.72, 0.98, 2.49, 2.67, 2.75, 3.42, 3.56, 3.66]}, "contacts_from_the_film_to_the_electrode": [{"pair": "N–W", "per_nm2": 37.4, "shortest_and_mean_A": [1.88, 2.07]}, {"pair": "Al–W", "per_nm2": 10.9, "shortest_and_mean_A": [2.83, 3.07]}, {"pair": "Sc–W", "per_nm2": 13.3, "shortest_and_mean_A": [3.16, 3.54]}], "Bader_charge_of_the_electrode's_nearer_half_e_per_nm2": 11.98, "outermost_non-metals'_mean_Bader_charges_e": {"N": -1.73}, "search": "PET-MAD relaxed 192 structures, and DFT tried 4. In J/m² over the chosen one they had 0.03, 0.07, 0.00, 0.00 in r²SCAN+rVV10, roughly, and -0.06, -0.03, -0.02, 0.00 on PET-MAD."}}, "r²SCAN+rVV10_structure": {"formula": "Sc24N78Al48W60", "cell_A": [[5.636, 0.0, 0.0], [-2.818, 14.715, 0.0], [0.223, 0.015, 32.432]], "only_these_atoms_are_printed": "those from 0.7 Å inside the outermost cations' planes to 3.7 Å outside", "atoms_x_y_z_A": "W 3.94 0.12 -2.76; W 0.24 4.99 -2.75; W 4.00 7.44 -2.68; W 1.18 7.39 -2.67; W 2.11 9.82 -2.65; W -0.66 9.86 -2.60; W 4.97 2.53 -2.60; W 2.15 2.48 -2.60; W 2.99 12.30 -2.58; W 0.17 12.42 -2.58; W 1.10 0.07 -2.51; W 3.07 5.01 -2.40; Al 3.77 3.30 -0.10; Al 3.79 6.69 -0.05; Al 1.04 11.50 -0.03; Al 1.00 1.71 -0.02; Al -1.75 13.14 0.00; Al 0.97 8.27 0.00; Sc 0.87 4.99 0.03; Sc 3.82 0.11 0.04; Sc -1.87 9.85 0.14; N 3.00 4.99 0.27; N 0.28 0.06 0.50; N -0.09 3.16 0.52; N 0.04 13.00 0.53; N 0.20 9.90 0.53; N 2.82 11.68 0.55; N -0.06 6.80 0.57; N 2.77 1.88 0.58; N 2.75 8.09 0.63; Al -0.03 13.23 17.07; Al 2.95 11.53 17.17; Al 2.82 1.73 17.23; N 3.66 0.11 17.27; Al 0.01 3.29 17.27; N 0.89 4.90 17.38; Al 0.22 6.61 17.39; Sc 0.03 0.07 17.40; Al 2.93 8.23 17.42; N -1.87 9.89 17.51; N 1.11 11.81 17.58; Sc 2.90 4.96 17.59; Sc 0.18 9.79 17.61; N -1.71 12.97 17.89; N 1.06 1.86 17.97; N 3.88 3.10 18.00; N 4.07 6.80 18.07; N 1.29 7.89 18.33; W 1.12 12.19 19.44; N 0.72 10.36 19.84; W -2.08 12.67 19.86; W 0.82 2.22 19.91; W 4.11 2.80 19.95; W 4.27 7.00 19.95; N 0.08 13.65 20.02; N 1.88 3.84 20.10; W 1.30 7.43 20.53; N 3.23 8.47 20.77; W 1.69 14.65 20.87; N 3.12 1.43 20.91; W 0.36 4.92 20.92; W 2.34 10.27 20.99; W -0.57 9.40 21.00; N -1.52 11.21 21.01; W 3.20 5.01 21.03"}}, "notes_on_the_results": {"doubts": ["With the film polarised downwards, the top electrode's plane 1, counted from the film, rearranged, with atoms 0.8 Å (rms) from its crystal's sites."]}, "run_times": ["r²SCAN+rVV10 relaxation of the film's bulk crystal in VASP (12 atoms): 1,844 s on 32 vCPUs (AMD EPYC).", "r²SCAN+rVV10, PBEsol, LDA, RPBE, TASK band edges of the film's bulk crystal in VASP (12 atoms): 82 s on 32 vCPUs (Intel Xeon).", "HSE06 band edges of the film's bulk crystal in VASP (12 atoms): 927 s on 32 vCPUs (AMD EPYC).", "r²SCAN+rVV10 Berry phases and PBEsol optical permittivity of the film's bulk crystal in VASP (12 atoms): 672 s on 32 vCPUs (AMD EPYC).", "r²SCAN+rVV10 relaxation of an electrode's bulk crystal in VASP (2 atoms): 181 s on 16 vCPUs (AMD EPYC).", "r²SCAN+rVV10 relaxation and single points of a molecule in VASP (2 atoms): 178 s on 16 vCPUs (AMD EPYC).", "search for an interface's structure with the learned potential PET-MAD, 4 runs (132 to 138 atoms): 449 to 778 s each on 32 vCPUs (AMD EPYC, Intel Xeon).", "first relaxation of a capacitor with the learned potential PET-MAD, 18 runs (168 to 210 atoms): 21 to 51 s each on 8 vCPUs (AMD EPYC, Intel Xeon).", "r²SCAN+rVV10 relaxation of a capacitor in VASP, with steps from PET-MAD, 19 runs (168 to 210 atoms): 2,080 to 9,843 s each on 32 vCPUs (AMD EPYC, Intel Xeon).", "r²SCAN+rVV10 single point of a capacitor in VASP, with Bader charges by critic2, 3 runs (204 to 210 atoms): 1,304 to 2,951 s each on 32 vCPUs (AMD EPYC, Intel Xeon).", "PBEsol, LDA, RPBE single points of a capacitor in VASP, 3 runs (204 to 210 atoms): 1,846 to 2,398 s each on 32 vCPUs (AMD EPYC, Intel Xeon).", "PBEsol single point of a capacitor in VASP, 3 runs (204 to 210 atoms): 1,081 to 1,365 s each on 32 vCPUs (AMD EPYC, Intel Xeon).", "r²SCAN+rVV10 single point of a capacitor with spin in VASP, 3 runs (204 to 210 atoms): 3,350 to 4,883 s each on 32 vCPUs (AMD EPYC, Intel Xeon).", "TASK single point of a capacitor in VASP, 3 runs (204 to 210 atoms): 1,677 to 2,577 s each on 32 vCPUs (AMD EPYC, Intel Xeon).", "r²SCAN+rVV10 band edges and Berry phase of a crystal that repeats the film's middle in VASP, 3 runs (12 atoms): 82 to 104 s each on 32 vCPUs (Intel Xeon)."]}